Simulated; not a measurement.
{"formula": "Ni2PdPt2", "space_group": "C2/m", "property": "electric field gradients and quadrupole couplings", "method": {"name": "r²SCAN", "program": "our DFT code", "known_error": "These runs use our DFT code's usual PAW data, as the ground state did."}, "notes": ["The gradients are for atoms at rest. Vzz is the tensor's principal value of largest size. A coupling is the size of eQVzz/h, for the isotope's tabulated quadrupole moment Q (Stone, IAEA, INDC(NDS)-0833, 2021).", "Spin–orbit coupling is left out, which can move the gradients at and beside Pt. In our tests it moved some heavy elements' by next to nothing, and Bi's in Bi₂Se₃ by over half.", "We haven't compared a gradient at Pt with measurement, so the known error doesn't cover it.", "The gradients are those of the magnetic state, whose order, uneven filling of the orbitals or slight distortion can give a site a gradient or an asymmetry that the structure's symmetry forbids. Where it makes a site's atoms differ, the largest is given. An NQR line leaves out the hyperfine field of that order, which would split it.", "The remaining notes are on the crystal's structure and ground state.", "r²SCAN can give a metal moments that are too large, or that the real one lacks, and can choose the wrong order."], "caution": "Some of these results are doubtful; see the notes after them.", "values": {"sites": {"Ni": {"Vzz_1e21_V_per_m2": -2.54, "asymmetry": 0.99, "isotope": "61Ni", "quadrupole_coupling_size_MHz": 9.95, "highest_NQR_line_MHz": 5.73}, "Pd": {"Vzz_1e21_V_per_m2": -2.05, "asymmetry": 0.72, "isotope": "105Pd", "quadrupole_coupling_size_MHz": 32.7, "highest_NQR_line_MHz": 9.06}, "Pt": {"Vzz_1e21_V_per_m2": -1.61, "asymmetry": 0.51, "Vzz_axis": "towards a neighbouring Ni"}}}, "structure": {"cell": {"a": 8.413, "b": 3.803, "c": 5.856, "beta": 133.52}, "sites": [["Ni", "4i", 0.4069, 0, 0.2117], ["Pd", "2a", 0, 0, 0], ["Pt", "4i", 0.2004, 0, 0.6156]], "relaxed_in": "r²SCAN", "starting_structure": "a calculated one from the Alexandria database"}, "ground_state": {"method": "r²SCAN", "program": "our DFT code", "energy_above_hull_meV_per_atom": 49, "magnetic_order": "ferromagnetic"}, "notes_on_the_results": {"notes": ["By Löwdin's projections in our DFT code, Pt's d orbitals hold 9.03 electrons, and dxy + dx²−y² − (dxz + dyz)/2 − dz² is +0.03, with z along the axis of Vzz. These counts move charge from anions to cations, so they compare only between sites with like neighbours, and to about 0.03 electron. A positive imbalance makes Vzz more positive, but uneven p orbitals, which aren't counted, often outweigh it.", "The gradient at Pd and Pt is what is left of large parts that cancel. In our repeats of gradients over 0.3 × 10²¹ V/m² that passed our other checks, our DFT code's and VASP's sizes differed by over a quarter at 3 of 36 sites of Pd.", "The gradient at Ni is less sure than the known error says. In our repeats of gradients over 0.3 × 10²¹ V/m² that passed our other checks, our DFT code's and VASP's sizes differed by over a quarter at 17 of 48 sites of Ni, against 4% of the sites of most other elements.", "At Ni and Pd, a coarser mesh of k-points may change the gradient by up to a quarter, or by 0.04 × 10²¹ V/m² where it is small.", "Where the asymmetry is near 1, Vzz's sign and axis say little."]}, "run_times": {"this_property": ["Our DFT code, r²SCAN single point with electric field gradients (5 atoms, 6,000 k-points, spin-polarised): 1.9 min on 16 vCPUs (Intel Xeon).", "Our DFT code, r²SCAN single point with electric field gradients on a coarser k-mesh as a check (5 atoms, 2,916 k-points, spin-polarised): 53 s on 16 vCPUs (Intel Xeon).", "Our DFT code, r²SCAN single point (5 atoms, 1,296 k-points, spin-polarised): 45 s on 16 vCPUs (AMD EPYC).", "Together these used 57 vCPU-minutes."]}}